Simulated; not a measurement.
{"step": "(CH3)3CNH2* → CH3C(CH2)(CH3)NH2* + H*", "covered_by": "(MeCp)*, 3 in the cell, or 1.9 a nm²", "abbreviations": {"MeCp": "methylcyclopentadienyl, C6H7"}, "face": "Rh(111)", "about": "Part of a network of reactions for the thermal atomic layer deposition of Rh on itself. The slab was cut from the crystal at rev-vdW-DF2's lattice (a = 3.811 Å), and is 6.6 Å thick, with its lowest 50% of atoms held. In rev-vdW-DF2's tests of this slab with Cl, CO and an adatom, a finer k-mesh than the energies' moved an energy of adsorption by up to 0.01 eV (0.6%), a wider cell (where the site was the same) by 0.04 eV (2.1%), and more held layers by 0.06 eV (3.0%), where the percentages are of those energies' mean size. The clean slab has no moment in rev-vdW-DF2, but r²SCAN+rVV10 has a magnetic state that is 3 meV an atom lower, which isn't used.", "method": "Plane-wave PAW DFT in our DFT code. rev-vdW-DF2 made the structures and vibrations, from starts that learned potentials proposed, and r²SCAN+rVV10, optB88-vdW and RPBE are single points on those structures. optB88-vdW is close kin to rev-vdW-DF2, so their agreement shows little. RPBE has no dispersion, so it binds large fragments too weakly, to the slab and to each other. A star marks what is adsorbed. Energies are electronic, with no zero-point energy unless they say so. PET-MAD ran with D3 dispersion. The slab is Rh100, with its lowest 50 atoms held, in a cell of 1.57 nm² by 25 Å, with a dipole correction. Its k-mesh is 2×2 shifted for structures and 3×3 for energies, which are extrapolated from a Gaussian smearing of 0.2 eV. Each energy had a search for lower electronic states. rev-vdW-DF2's also tested for a magnet, and the other methods have spin only where it found one. In a bond or a structure the slab's atoms are marked (s) and the layer's (l), and z is from the slab's highest atom under the layer alone. Atoms count as bonded within 1.22 times the sum of their covalent radii plus 0.1 Å, and hollows of different stacking aren't told apart. Wavenumbers are with the slab held still, so by the reduced mass the stretch of a bond to one of its atoms is too low, by up to about half where that atom is much the lighter. The layer is held still too, so the stretch of a heavy atom's bond to one of its light atoms can be several times too low. The layer's copies are spectators, and whatever the equation names is added to them. Every structure has that same count, which stay whole on the slab but are arranged anew, and its energy is taken against the layer alone, as its own search arranged it, which needn't be the lowest way. What is added can squeeze the spectators into the rest of a small cell, which can cost more than on a wide face at this coverage. Only a metal atom that is added, bare or in a complex, may bond to spectators, and not if one of its ligands is their like. Any other bond to one counts as another species, and so as another step. Whether such a layer would form, or last at a process's temperature, isn't tested here. Each reactant and product is at its lowest found, in a cell of its own with the whole layer.", "the_layer_alone_in_rev-vdW-DF2": {"copies_by_their_bonds": {"C to 1 Rh (×5)": 3}}, "search": "The learned potential PET-MAD began 18 scans and 40 guesses with the bonds half made, tried tops in 64 further arrangements of the spectators, and refined the lowest. DFT tried 3 of its lowest paths, and a lower one may exist. Moves between sites, of the spectators too, are taken to be faster than the step.", "known_errors": ["Against 15 barriers of small molecules on Ru, Rh, Ir and NiAl, derived from measurements (three are those of functionals that match molecular beams, one of them RPBE), the mean absolute error was 0.41 eV (46% of the mean size) in rev-vdW-DF2, 0.50 (55%) in r²SCAN+rVV10, 0.35 (39%) in optB88-vdW and 0.16 (18%) in RPBE. On average rev-vdW-DF2 put the 7 from the gas 0.56 eV (77%) too low, the 5 splittings on the surface 0.29 eV (31%) too low and the 3 recombinations 0.28 eV (22%) too high. In rev-vdW-DF2, 29 differences between them of over 0.2 eV (0.87 on average) were 58% off, and 86% had the right sign. So rev-vdW-DF2 missed our pass mark (0.2 eV and 25%, with differences under 50% off and 85% right in sign). RPBE met it. Trends between faces are barely tested. No measured case had a halogen, a precursor or a large ligand, or was on Mo or a silicide.", "That check is of clean faces. Among spectators only two values were checked, water's binding among O on Ru and CO's barrier to burning among O on Rh (with 0.44 of a layer, against the measured 0.5), and the mean absolute error was 0.18 eV (20% of the mean size) in rev-vdW-DF2, 0.33 (37%) in r²SCAN+rVV10, 0.18 (21%) in optB88-vdW and 0.27 (30%) in RPBE. These are too few for a pass.", "A lower arrangement may exist. A fragment that is no step's reactant has seldom had such a start.", "Of 161 random states and tops on covered faces, a search twice as long from another seed found one lower by over 0.1 eV for 29 (18%), by 1.12 eV at most, and only a higher one for 25. It found one for 1 of the 2 that had none.", "In 14 random cases with no spin in the narrower cells, VASP's r²SCAN+rVV10 gave the saddles' heights over their two ends within 0.008 eV of this program's on average (1.0% of their mean size), and 0.04 eV at worst."], "outcome": "The top is a saddle that was converged on DFT's forces, with a negative curvature along its mode. DFT relaxations from its two sides gave the structures before and after it. Those could stop at 0.05 eV/Å, so either may be a shelf and no true minimum.", "top_above_the_reactants_eV": {"covered": {"rev-vdW-DF2": 0.83, "r²SCAN+rVV10": 0.78, "optB88-vdW": 0.96, "RPBE": 1.17, "range": "0.39 eV, 42% of their mean size (0.18 eV without RPBE)"}, "clean": {"rev-vdW-DF2": 0.64, "r²SCAN+rVV10": 0.6, "optB88-vdW": 0.75, "RPBE": 0.92}}, "top_above_the_free_molecule_eV": {"covered": {"rev-vdW-DF2": -0.41, "r²SCAN+rVV10": -0.65, "optB88-vdW": -0.43, "RPBE": 1.32, "range": "1.97 eV, 280% of their mean size (0.24 eV without RPBE)", "signs": "differ, but only by RPBE's"}, "clean": {"rev-vdW-DF2": -0.8, "r²SCAN+rVV10": -1.06, "optB88-vdW": -0.75, "RPBE": 0.6}}, "rise_of_the_top_from_the_clean_face_eV": {"rev-vdW-DF2": 0.38, "r²SCAN+rVV10": 0.41, "optB88-vdW": 0.33, "RPBE": 0.72, "range": "0.39 eV, 85% of their mean size (0.08 eV without RPBE)", "signs": "agree"}, "rates": {"about": "By transition-state theory, at kT/h over the highest in free energy of the top and the two sides, with no tunnelling, diffusion or count of equivalent paths. Where two fragments meet, a constant is per site, and is to be multiplied by both coverages. The adsorbate's atoms vibrate harmonically on a rigid slab, with imaginary modes and those under 50 cm⁻¹ raised to that, which understates the entropy of what is loosely bound. They leave out the layer's own vibrations and the entropy of its arrangements. The products apart have no energy here, so no rise to them is counted.", "°C": [200, 300, 400], "forward": {"rev-vdW-DF2_zero_point_change_to_the_top_eV": -0.15, "rev-vdW-DF2_prefactor_over_the_top_at_300_°C_per_s": "1.3e+12", "log10_rate_constant_per_s": {"rev-vdW-DF2": [4.8, 6.1, 7.0], "r²SCAN+rVV10": [5.3, 6.5, 7.4], "optB88-vdW": [3.4, 5.0, 6.1], "RPBE": [1.1, 3.1, 4.5], "range": [4.2, 3.4, 2.9], "range_without_RPBE": [1.9, 1.5, 1.3]}}, "from_the_gas": {"about": "Of an ideal gas that is trapped at every collision, and then either leaves or takes this step, on 15 sites a nm². It assumes a free way to where the path begins, which may be a ready hole in the layer, so the real chance may be orders of magnitude lower.", "collisions_per_site_and_s_at_10_Pa": [9400.0, 8600.0, 7900.0], "log10_chance_per_collision_if_the_way_in_is_free": {"rev-vdW-DF2": [-0.2, -0.7, -1.2], "r²SCAN+rVV10": [0.0, 0.0, -0.1], "optB88-vdW": [-0.2, -0.6, -1.1], "RPBE": [-18.3, -15.9, -14.2], "range": [18.3, 15.9, 14.1], "range_without_RPBE": [0.2, 0.7, 1.1]}}}, "in_rev-vdW-DF2": {"apart": {"(CH3)3CNH2*": "N to 1 Rh", "H*": "H to 3 Rh"}, "along_the_path": {"before": {"eV_against_the_top_on_the_structures_mesh": -0.79, "parting_C10–H11_Å": 1.11, "bonded": "N to 1 Rh"}, "top": {"eV_against_the_top_on_the_structures_mesh": 0.0, "parting_C10–H11_Å": 1.54, "bonded": "C to 1 Rh; H to 1 Rh; N to 1 Rh"}, "after": {"eV_against_the_top_on_the_structures_mesh": -0.61, "parting_C10–H11_Å": 2.55, "bonded": "C to 1 Rh; H to 3 Rh; N to 1 Rh"}}, "at_the_top": {"bonds_to_the_slab_Å": {"C10–Rh(s)": [2.23], "H11–Rh(s)": [1.62], "N14–Rh(s)": [2.15]}, "own_bonds_Å": {"C1–C5": 1.53, "C5–C6": 1.54, "C5–C10": 1.53, "C5–N14": 1.5}, "bader_charge_e": 0.05, "bader_charges_e": {"C1": -0.0, "C5": 0.33, "C6": 0.01, "C10": -0.13, "N14": -0.94}, "work_function_eV": {"the_layer_alone": 3.85, "with_it": 3.46}, "wavenumbers_cm-1": "953i 63 78 106 139 207 222 244 282 354 362 411 417 511 572 575 739 761 892 904 925 970 996 1038 1068 1107 1175 1211 1293 1342 1360 1382 1410 1423 1440 1446 1553 1873 2842 2877 2927 2954 2983 2993 2998 3009 3289 3363", "to_the_nearest_spectators_Å": ["H12–H(l) 1.97", "H3–H(l) 2.36", "H15–H(l) 2.38"], "structure_Å": "C1 0.00 0.00 3.13; H2 0.90 0.27 3.72; H3 0.03 0.56 2.18; H4 -0.89 0.32 3.70; C5 -0.06 -1.50 2.87; C6 0.04 -2.27 4.20; H7 0.97 -2.02 4.73; H8 -0.80 -2.01 4.86; H9 0.01 -3.36 4.03; C10 -1.34 -1.93 2.15; H11 -1.56 -0.72 1.23; H12 -2.21 -1.67 2.78; H13 -1.35 -3.03 2.04; N14 1.12 -1.88 2.02; H15 1.30 -2.89 2.12; H16 1.96 -1.39 2.34; Rh(s) -1.61 -1.71 -0.05; Rh(s) 1.09 -1.69 -0.12; H(l) -3.64 -0.39 2.33; H(l) 0.72 2.80 2.47; H(l) 1.48 -5.23 2.50"}}, "notes": ["Some of the clean face's values are from a cell of another width.", "In RPBE the reactant lies above the free molecule at this structure, so barriers and rates from that state mean little there."], "doubts": ["The barrier to getting through the layer from the gas has no estimate here, and may be what limits this step."], "run_times": ["a search for a fragment's layers with the learned potential PET-MAD (191 atoms): 3,828 s on 16 vCPUs (AMD EPYC).", "anneals by molecular dynamics, and relaxations with a learned potential, and not DFT (139 atoms): 109 s on one shared H100.", "relaxations with a learned potential, and not DFT (139 atoms): 2 s on one shared H100.", "rev-vdW-DF2 relaxation of a slab in our DFT code, 4 runs (139 atoms): 261 to 433 s each on 16 vCPUs (AMD EPYC).", "a run of our DFT code that needed more memory (139 atoms): 1,418 s on 16 vCPUs (AMD EPYC).", "rev-vdW-DF2 single point on a slab in our DFT code, with a search for lower electronic states (139 atoms): 635 s on 32 vCPUs (AMD EPYC).", "a search for a fragment's poses with the learned potential PET-MAD (116 atoms): 995 s on 16 vCPUs (Intel Xeon).", "a search for a step's saddles with the learned potential PET-MAD, 2 runs (116 to 155 atoms): 1,296 to 2,425 s each on 16 vCPUs (AMD EPYC, Intel Xeon).", "a search for a fragment's poses among spectators with the learned potential PET-MAD (155 atoms): 733 s on 16 vCPUs (Intel Xeon).", "rev-vdW-DF2 search for a saddle and its ends in our DFT code, with the learned potential PET-MAD choosing the steps (155 atoms): 1,689 s on 16 vCPUs (AMD EPYC).", "rev-vdW-DF2 single point on a slab in our DFT code, with a search for lower electronic states, 3 runs (139 to 155 atoms): 92 to 1,276 s each on 16 vCPUs (AMD EPYC, Intel Xeon).", "r²SCAN+rVV10 single point on a slab in our DFT code, with a search for lower electronic states, 2 runs (139 to 155 atoms): 590 to 1,041 s each on 16 vCPUs (Intel Xeon).", "optB88-vdW single point on a slab in our DFT code, with a search for lower electronic states, 2 runs (139 to 155 atoms): 114 to 456 s each on 16 vCPUs (AMD EPYC, Intel Xeon).", "RPBE single point on a slab in our DFT code, with a search for lower electronic states, 2 runs (139 to 155 atoms): 117 to 120 s each on 16 vCPUs (AMD EPYC).", "rev-vdW-DF2 force constants of an adsorbate by finite differences in our DFT code, 3 runs (155 atoms): 1,449 to 3,327 s each on 16 vCPUs (Intel Xeon)."]}